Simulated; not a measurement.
{"formula": "NaTi2(AsO4)3", "space_group": "R-3c", "property": "refractive index and optical absorption", "method": {"name": "r²SCAN by independent particles, moved to HSE06's gap, without excitons, local fields, phonons or spin–orbit coupling", "program": "dft", "known_error": "In our tests on 54 crystals with direct gaps over 1.2 eV, it missed the refractive index measured below the gap by 3% on average, while Abbe numbers were about a quarter too high, and absorption near the edge was often only half the measured."}, "notes": ["The onsets share the error of HSE06's gap. In our tests on 35 oxides of early transition metals to which it gave over 4 eV, HSE06's gap was always wider than the measured one, mostly an edge of absorption, by 1.0 eV on average.", "The remaining notes are on the crystal's structure and ground state.", "In a wide-gap oxide of Ti, V, Nb, Ta, Mo or W, the gap in r²SCAN is typically 0 to 15% below the measured edge of absorption, by our tests."], "structure": {"cell": {"a": 8.889, "c": 22.172}, "sites": [["Na", "6b", 0, 0, 0], ["Ti", "12c", 0, 0, 0.1422], ["As", "18e", 0.2872, 0, 0.25], ["O", "36f", 0.0191, 0.1899, 0.1879], ["O", "36f", 0.0274, 0.1826, 0.9156]], "relaxed_in": "r²SCAN", "starting_structure": "a calculated one from the Materials Project"}, "values": {"refractive_index_at_long_wavelengths": 1.83, "electronic_permittivity": 3.36, "refractive_index_at_589_nm": 1.88, "birefringence_at_long_wavelengths": 0.001, "birefringence_at_589_nm": 0.001, "abbe_number": 26, "onset_of_direct_absorption_at_1_per_μm_eV": 4.71, "onset_above_band_gap_eV": 0.38, "onset_of_direct_absorption_at_10_per_μm_eV": 4.94, "direct_absorption_at_589_nm_per_μm": 0, "efficiency_of_an_ideal_solar_cell_0.5_μm_thick_by_direct_absorption_percent": 0.0}, "ground_state": {"method": "r²SCAN", "program": "dft", "energy_above_hull_meV_per_atom": 0, "magnetic_order": "none"}, "notes_on_the_results": {"notes": ["Every transition is moved up by 1.33 eV, which makes the least direct gap 4.33 eV, as in HSE06. That is also its band gap.", "The transition across r²SCAN's least direct gap, at Γ, is forbidden or nearly so: its Kane energy 2|p|²/m is under 0.01 eV. The first transition at that point whose mean Kane energy is 1 eV or more lies 0.65 eV higher.", "Direct absorption that is under 1 per μm, but can still matter in a thick piece, begins at the least direct gap of 4.33 eV.", "Some polarisation reaches 1 per μm at 4.69 eV, and at 4.80 eV all of them do, a spread of 0.12 eV. By axis, it is first reached at 4.69 eV across c and 4.80 eV along c.", "Up to 11 eV, the mean ε₂, smoothed by 0.1 eV, has peaks of 5.4 at 5.9 eV and 3.4 at 7.8 eV."]}, "run_times": {"this_property": ["HSE06 single point with band energies (36 atoms, 16 k-points, bands at 2 k-points): 42 s on 16 vCPUs (AMD EPYC).", "r²SCAN single point with independent-particle optics (36 atoms, 50 k-points, 278 bands, k·p interpolation between the k-points): 2.5 min on 4 vCPUs (AMD EPYC).", "r²SCAN single point with independent-particle optics (36 atoms, 50 k-points, 1 k-point for the optics, 77 empty bands): 53 s on 4 vCPUs (AMD EPYC).", "Together these used 25 vCPU-minutes."]}}